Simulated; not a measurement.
{"formula": "SmY3V4O16", "space_group": "C222", "property": "relaxed structure and formation energy", "method": {"name": "r²SCAN", "program": "our DFT code", "known_error": "On compounds of trivalent lanthanides with 4f in the core in our tests, it missed measured volumes by 1.5% and five formation enthalpies by 0.1 eV per atom on average. Its competing phases and elements may have used any of our builds. Put on one zero, their energies agreed within 0.13 meV per atom in nine of ten, but about one magnetic run in fifty ended in another state."}, "notes": ["A learned potential took the relaxation's first steps, and DFT finished it. No distortion of lower symmetry was looked for, except any that an order of spins or orbitals brings, so the crystal may be unstable against one.", "The hull is built from a list of measured and predicted phases of these elements, in the same method. Most of those were relaxed by a learned potential and then loosely by DFT, which in a few left the potential's cell as it was.", "A label such as Y1 counts that element's sites, in the structure's order.", "The formation energy is relative to rhombohedral Sm, hcp Y (ferromagnetic in r²SCAN, unlike the real metal; the moments lower that metal by about 40 meV per Y atom), bcc V and O₂ molecules.", "Our list of phases has no other structure of this formula, so none was compared.", "Sm is calculated as trivalent, with its 4f electrons held in the core, so their moment and levels are left out. Its PAW file is pslibrary's, regenerated with an added f projector that was set by agreement with VASP.", "Holding 4f in the core leaves false steps in formation energy from one lanthanide to the next. In our tests against measurement, and relative to La₂O₃, the sesquioxides in plain r²SCAN are bound too weakly by 0.4 eV for each Pr, 0.25 for Nd and 0.1 for Sm, and too strongly by up to 0.1 for Tb to Er and 0.2 for Tm. Gd's and Lu's, with 4f in the valence, are 0.15 and 0.2 too weak on that scale. The steps are smaller in alloys. The energy above the hull mostly cancels these steps. A frozen 4f shell overstates the lanthanides' contraction. In our r²SCAN tests against measured cells, insulators' volumes were typically 2% too large with Pr or Nd and 1 to 2% too small with Dy to Tm, against 0.5% too large with Y, La or Lu. Sm's empty 4f level may really lie below the conduction band, and narrow the gap.", "The gap in r²SCAN is usually too narrow, unless a real 4f level lies inside it."], "caution": "Some of these results are doubtful; see the notes after them.", "structure": {"cell": {"a": 6.306, "b": 10.129, "c": 10.137}, "sites": [["Sm", "2a", 0, 0, 0], ["Y", "2c", 0.5, 0, 0.5], ["Y", "4k", 0.25, 0.25, 0.2519], ["V", "2b", 0, 0.5, 0], ["V", "2d", 0, 0, 0.5], ["V", "4k", 0.25, 0.25, 0.746], ["O", "8l", 0.0756, 0.1599, 0.8376], ["O", "8l", 0.0763, 0.3423, 0.6554], ["O", "8l", 0.1708, 0.4074, 0.0924], ["O", "8l", 0.173, 0.0917, 0.4083]], "relaxed_in": "r²SCAN", "before_relaxation": {"source": "a guess, made by putting other elements into another crystal's structure, and relaxing or resizing it with learned potentials", "space_group": "C222", "cell": {"a": 6.346, "b": 10.187, "c": 10.186}, "sites": [["Sm", "2a", 0, 0, 0], ["Y", "2c", 0.5, 0, 0.5], ["Y", "4k", 0.25, 0.25, 0.2519], ["V", "2b", 0, 0.5, 0], ["V", "2d", 0, 0, 0.5], ["V", "4k", 0.25, 0.25, 0.7458], ["O", "8l", 0.073, 0.1599, 0.8378], ["O", "8l", 0.0749, 0.3431, 0.6549], ["O", "8l", 0.1733, 0.4073, 0.0927], ["O", "8l", 0.1749, 0.0922, 0.4079]]}}, "values": {"formation_energy_eV_per_atom": -3.289, "energy_above_hull_meV_per_atom": 1, "band_gap_eV": 3.34, "density_g_per_cm3": 4.5, "volume_Å3_per_atom": 13.49, "magnetic_order_without_4f_moments": "none", "dimensions_of_bonding": 3, "is_polar": false, "nearest_neighbours_Å": {"V–O": 1.7, "Y–O": 2.29, "Sm–O": 2.36}, "neighbours": {"Sm": "8 O (4 at 2.36 and 4 at 2.46 Å)", "Y1 and Y2": "8 O at 2.29 to 2.45 Å", "V1, V2 and V3": "4 O at 1.70 to 1.71 Å [VO₄ tetrahedron, angles 100 to 115°]", "O1 and O3": "1 V at 1.70 to 1.71 Å, 1 Sm at 2.36 to 2.46 Å and 1 Y at 2.33 to 2.42 Å", "O2 and O4": "1 V at 1.71 Å and 2 Y at 2.29 to 2.45 Å"}, "shortest_distances_of_other_pairs_Å": {"Sm–V": 3.15, "Y–V": 3.15, "V–V": 3.89, "Y–Y": 3.9, "Sm–Y": 3.93}, "lowest_mixture_of_other_formulas": [{"formula": "YVO4", "space_group": "I4_1/amd", "share_of_atoms": 0.75, "formation_energy_eV_per_atom": -3.294, "structure_is_from": "the Materials Project"}, {"formula": "SmVO4", "space_group": "I4_1/amd", "share_of_atoms": 0.25, "formation_energy_eV_per_atom": -3.28, "structure_is_from": "the Materials Project"}], "energy_above_that_mixture_meV_per_atom": 1}, "notes_on_the_results": {"notes": ["Through its 8 O, Sm shares edges with 4 Y and 2 V, and corners with 4 V. Through its 8 O, Y1 shares edges with 4 Y and 2 V, and corners with 4 V. Through its 8 O, Y2 shares edges with 2 Sm, 2 Y and 2 V, and corners with 4 V. Through its 4 O, V1 shares edges with 2 Sm, and corners with 4 Y. Through its 4 O, V2 shares edges with 2 Y, and corners with 4 Y. Through its 4 O, V3 shares edges with 2 Y, and corners with 2 Sm and 2 Y.", "The relaxed crystal is itself among the listed phases, one built by analogy with a form of GdY₃V₄O₁₆.", "No moments survive from a start with parallel spins.", "Whether the band gap is direct is left open, since the calculated cell is nearly 2 copies of a smaller one, whose bands it folds together."]}, "run_times": {"relaxation_and_ground_state": ["The learned potential PET-OMat, first guess at the structure, which DFT may not use (24 atoms): 11 s on 4 vCPUs (AMD EPYC).", "Our DFT code, r²SCAN single point, 2 runs (24 atoms): 39 s (32 k-points, spin-polarised) and 59 s (120 k-points) on 4 vCPUs (Intel Xeon).", "Our DFT code, r²SCAN relaxation (24 atoms, 32 k-points, 6 steps): 6 s on 16 vCPUs (AMD EPYC).", "Our DFT code, r²SCAN single point with band energies (24 atoms, 32 k-points, bands at 56 k-points): 13 s on 16 vCPUs (Intel Xeon).", "Our DFT code, r²SCAN single point with band energies (24 atoms, 32 k-points, bands at 4 k-points): 26 s on 4 vCPUs (Intel Xeon).", "Together these used 14 vCPU-minutes."]}}